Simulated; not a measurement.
{"title": "CF₃• taking H from (*Ge)(*GeH)₂GeH, on Ge(110), with one H on each top Ge atom", "sort": "abstraction by a radical", "process": "chemical etching, by neutral molecules or atoms in a vacuum, with no ions, light or solvent", "equation": "(*Ge)(*GeH)₂GeH + CF₃(g) → (*Ge)(*GeH)₂Ge• + CHF₃(g)", "notation": "A star marks an atom that is bound to the rest of the solid, a dot a dangling bond, and (g) one molecule or atom in the gas.", "surface": "Ge(110), with one H on each top Ge atom.", "molecules": ["CF₃, trifluoromethyl radical"], "series": [{"series": "A radical takes an atom from the surface (the surface: Ge(110), with one H on each top Ge atom; the site: 1; the bond: to H; the atom's end groups: H; the atom's bonds to the solid: 3)", "what_changes": "the etchant", "here": "CF₃"}, {"series": "A radical takes an atom from the surface (the etchant: CF₃; the atom's end groups: H; the atom's bonds to the solid: 3; the kind of bond: an end group's)", "what_changes": "the surface and its site", "here": "Ge(110), with one H on each top Ge atom; site 1; (*Ge)(*GeH)₂GeH; bond to H"}], "method": {"slab": "The slab was cut from the bulk crystal, with 5 atomic layers and an H-capped back. The lowest layer and its H are held. For this record DFT relaxed all but the 24 held atoms of the slab's 84 (Ge₆₀H₂₄), in a periodic cell of 12.00 by 11.31 Å at 90° (1.36 nm²) that is 27.5 Å high. The cell's sides and the held atoms' places were set beforehand, with our DFT code, another plane-wave PAW code.", "dft": "Plane-wave PAW DFT in VASP 6.6.1, with a cutoff of 500 eV, a 2×2 mesh of k-points shifted from Γ by 0.5 and 0.5 of a step, Gaussian smearing of 0.01 eV and a dipole correction. Each gas is one molecule in a box, at the same cutoff. The PAW datasets are VASP's C_GW_new, F_GW_new, Ge_GW, Ge_d and H_GW, whose projectors are applied in real space on slabs. Of an element's two, the one with the d shell as valence is for its atoms in the bonds that the search named, those that leave, those bound to N, O or F before the step, and a gas's. Structures were converged on r²SCAN+rVV10's own forces, to 0.045 eV/Å unless a doubt says otherwise, by our optimiser, in which a learned potential only chooses the next point. Each energy is then a single point from a fresh start, with its total moment held at a whole number. Where a closed shell on a slab had orbitals that polarise easily, or a narrow gap, a start with opposed moments was tried too, and a triplet if that won, if the gap was narrow or, in r²SCAN+rVV10, if one atom had filled and empty levels close together. A molecule with a small gap was tried at other total moments. Other methods began from r²SCAN+rVV10's moments, and on a slab kept an open shell's total. The lowest state is given, and that search can miss a lower one. The values in HSE06-D3(BJ), rev-vdW-DF2 and RPBE are such single points on r²SCAN+rVV10's structures, and not those methods' own minima or saddles. RPBE has no dispersion term, so can put a state that dispersion binds, as it does a large adsorbed molecule, far too high. Short launches in RPBE start each run, seed its spins, and print the charges of r²SCAN+rVV10's orbitals, which they then hold still. Their energies and forces, of which VASP can warn, aren't used. HSE06's exact exchange is on VASP's coarser grid (PRECFOCK = Fast), which by an estimate puts about 1% of such cases off by 0.02 to 0.05 eV, or over 10% of a small value.", "search": "Paths were searched with the potential PET-MAD (PET-MAD-S 1.6, learned from r²SCAN without spin), with D3(BJ) added. From 1 choice of reacting atoms it relaxed 80 poses with the bonds half made, tried to climb from 16 of them to saddles, and drove the bonds from 10 other starts, and found 10 paths, repeats included. 2 of the lowest paths were then tried in DFT. The record gives one that runs downhill from the gas if there is one, and otherwise the lowest, preferring those without side reactions. A lower path, or another reaction altogether, may exist. Any barrier between the gas and the path's start wasn't searched for in DFT. Beside those counts, a second search from 30 new starts, with another learned potential, offered DFT one further path. The path that is given came from it. The lowest product was also sought by a second search, from new starts.", "clusters": "A value “on a cluster” is the slab's in HSE06-D3(BJ), plus the named method's less HSE06-D3(BJ)'s on CH10F3Ge4, which is cut from each structure around the reacting atoms, with H on its 7 cut bonds. A gas is its own cluster. Those runs are PySCF's, all-electron and scalar-relativistic (X2C), with density fitting and no counterpoise correction. The functionals are in x2c-TZVPPall with added diffuse functions, and the VV10 and rVV10 terms are evaluated on densities that were converged without them. Whatever the cluster leaves out, such as most of a molecule's binding by dispersion, stays the hybrid's. As a test of the cut, the change from r²SCAN+rVV10 to HSE06-D3(BJ) in the reaction energy differs by 0.01 eV between cluster and slab, or 0% of that value. In six steps of deposition, ωB97M-V's values on a cluster lay a mean 0.07 eV (6%) from its values on the whole slab in our DFT code, mostly binding more, and 0.19 eV (25%) for one adsorption.", "zero_point_terms": "They are harmonic, from the vibrations of 11 atoms at and around the reacting bonds, with all the others held. DFT's are from central differences of 0.03 Å, which soften the turning of an X–H, so that a free H₂'s or HF's reads up to about 200i cm⁻¹. "}, "known_errors": ["For five abstractions of H from silanes and germane by H or Br atoms in the gas, whose measured activation energies are 0.03 to 0.22 eV, r²SCAN+rVV10 and HSE06-D3(BJ) gave no barrier, and CCSD(T) on r²SCAN+rVV10's paths was 67% too low, so all missed our mark. These checks, and any counts of repeated searches, are from calculations in our DFT code, another code. The quickest 26 of 28 steps that were searched afresh in both codes had the same sort of outcome, though in one a search found only a part of the path. Their r²SCAN+rVV10 barriers and other energies differed by a mean 0.018 eV (under 2%), and by at most 0.05 eV but for two reaction energies (0.13 and 0.28 eV), whose searches probably found different products. The other 2 weren't compared.", "In a random 44 steps with a whole barrier, a harder search from another seed moved that by a mean 0.04 eV (3%), and lowered no highest saddle by over 0.05 eV, but in two it found only a barrier 0.3 or 0.5 eV (5 or 48%) higher. Of eight with a partial or stray path, it lowered one by 1.05 eV (75% of those barriers' mean). Of 11 with no barrier, it gave a saddle in one. ", "Energies are electronic ones, extrapolated to no smearing, with no zero-point, thermal or entropy terms and no spin–orbit coupling. They hold for this slab and coverage, and the slab's size wasn't varied for this case."], "doubts": ["Semilocal DFT spreads an unpaired electron too widely, which usually lowers a radical's barriers, and can remove them."], "reacting_bonds": {"mechanism_searched": "The radical takes H from Ge, and leaves with it.", "site_and_mechanism": "directly", "bonds_to_form": ["C85–H73"], "bonds_to_break": ["Ge49–H73"]}, "outcome": "No barrier was found along this path. DFT followed it downhill to the reacted state. It starts 0.18 eV below the reactants apart, with the gas's nearest atom 2.7 Å from one of the surface's. That took a rough scan of the bonds' lengths out of a shallow minimum, which rose by no more than 0.02 eV. The step's largest rise is from the path's end to the products apart.", "values": [{"quantity": "barrier from the path's start to its end", "definition": "No saddle was found, in r²SCAN+rVV10. The other methods didn't test that.", "eV": {"r²SCAN+rVV10": 0.0}}, {"quantity": "largest rise", "definition": "Each method's own largest rise from one state to a later one, between the reactants and the products, among the states that it calculated. In r²SCAN+rVV10 it's from the path's end to the products apart.", "eV": {"r²SCAN+rVV10": 0.18, "HSE06-D3(BJ)": 0.18, "rev-vdW-DF2": 0.15, "RPBE": 0.08, "ωB97M-V on a cluster": 0.15}, "agreement": "The slab's 3 methods with dispersion span 0.03 eV, or 17% of r²SCAN+rVV10's value.", "zero_point_term_to_add_eV": {"r²SCAN+rVV10": -0.02}}, {"quantity": "adsorption energy", "definition": "The energy of the path's start less that of the reactants apart. It's negative where the gas binds, before it reacts. Only places near the reacting sites were searched.", "eV": {"r²SCAN+rVV10": -0.18, "HSE06-D3(BJ)": -0.15, "rev-vdW-DF2": -0.17, "RPBE": 0.08, "ωB97M-V on a cluster": -0.14}, "agreement": "The slab's 3 methods with dispersion agree on the sign, and span 0.03 eV, or 17% of r²SCAN+rVV10's value. RPBE, without dispersion, has the opposite sign to r²SCAN+rVV10.", "zero_point_term_to_add_eV": {"r²SCAN+rVV10": 0.01}}, {"quantity": "reaction energy", "definition": "The energy of the products apart less that of the reactants apart. It's negative where the step releases energy. The surface after was relaxed from this path's end, and may not be in its lowest form.", "eV": {"r²SCAN+rVV10": -1.47, "HSE06-D3(BJ)": -1.54, "rev-vdW-DF2": -1.63, "RPBE": -1.61, "ωB97M-V on a cluster": -1.64}, "agreement": "The slab's 3 methods with dispersion agree on the sign, and span 0.16 eV, or 11% of r²SCAN+rVV10's value. RPBE, without dispersion, has the same sign as r²SCAN+rVV10.", "zero_point_term_to_add_eV": {"r²SCAN+rVV10": 0.15}}, {"quantity": "reaction energy before anything leaves", "definition": "The energy of the path's end less that of the reactants apart.", "eV": {"r²SCAN+rVV10": -1.65, "HSE06-D3(BJ)": -1.72, "rev-vdW-DF2": -1.78, "RPBE": -1.5, "ωB97M-V on a cluster": -1.79}, "agreement": "The slab's 3 methods with dispersion agree on the sign, and span 0.13 eV, or 8% of r²SCAN+rVV10's value. RPBE, without dispersion, has the same sign as r²SCAN+rVV10.", "zero_point_term_to_add_eV": {"r²SCAN+rVV10": 0.16}}, {"quantity": "desorption energy of what leaves", "definition": "The energy of the products apart less that of the path's end. It includes the surface's relaxation afterwards, and no barrier to it was searched for.", "eV": {"r²SCAN+rVV10": 0.18, "HSE06-D3(BJ)": 0.18, "rev-vdW-DF2": 0.15, "RPBE": -0.11, "ωB97M-V on a cluster": 0.15}, "agreement": "The slab's 3 methods with dispersion agree on the sign, and span 0.03 eV, or 17% of r²SCAN+rVV10's value. RPBE, without dispersion, has the opposite sign to r²SCAN+rVV10.", "zero_point_term_to_add_eV": {"r²SCAN+rVV10": -0.02}}], "notes": ["A separate search over sites and conformers found no product of this equation alone that lies more than 0.05 eV below this path's."], "states": {"about": "All of these are r²SCAN+rVV10's, unless a key names another method. An atom's number is its place in the cell, and a bonded neighbour is any atom within about 1.3 times the sum of the covalent radii, which at a saddle can be a mere contact. Energies count from the surface before the step, with any arriving gas far away. Stiff vibrations are the harmonic ones above 1300 cm⁻¹, of the atoms around the reacting bonds alone. An atom's moment is that within its Voronoi cell. A slab's gap and edges are those of the whole thin slab at its k-points, surface states and underside included, so they aren't the material's own. Those points omit Γ, so they can overstate even the slab's gap, and serve only to compare states. Where a molecule has no bound empty level, its LUMO is a state of its box. The dipole is the whole cell's, and is positive where its positive end is on top. Bader's charges are left out where their basins were doubtful, and on a slab with covalent bonds between like atoms, where their signs can mislead. Hirshfeld's are on another scale, and are usually several times smaller. ", "in_order": [{"state": "the surface before the step", "is": "a minimum", "lengths_Å": {"Ge49–H73": 1.54}, "stiff_vibrations_per_cm": [2040, 2063, 2066], "bonded_neighbours_Å": {"Ge49": "H73 1.54, Ge57 2.43, Ge55 2.43, Ge45 2.44", "H73": "Ge49 1.54"}, "hirshfeld_charges_e": {"Ge49": 0.06, "H73": -0.06}, "gap_eV": {"r²SCAN+rVV10": 2.13, "HSE06-D3(BJ)": 2.47}, "band_edges_from_the_vacuum_eV": {"r²SCAN+rVV10": {"highest_filled": -4.97, "lowest_empty": -2.84}, "HSE06-D3(BJ)": {"highest_filled": -5.15, "lowest_empty": -2.68}}, "dipole_e_Å": -0.01}, {"state": "the arriving gas", "is": "a molecule of CF₃", "bonded_neighbours_Å": {"C85": "F86 1.32, F87 1.32, F88 1.32"}, "hirshfeld_charges_e": {"C85": 0.25}, "moments_muB": {"molecule": 1.0, "C85": 0.73}, "homo_lumo_gap_eV": {"r²SCAN+rVV10": 3.85, "HSE06-D3(BJ)": 4.78}}, {"state": "the path's start", "is": "a minimum", "energy_eV": -0.18, "lengths_Å": {"C85–H73": 2.71, "Ge49–H73": 1.55}, "stiff_vibrations_per_cm": [2004, 2063, 2066], "bonded_neighbours_Å": {"Ge49": "H73 1.55, Ge55 2.43, Ge57 2.43, Ge45 2.44", "H73": "Ge49 1.55", "C85": "F86 1.32, F87 1.32, F88 1.32"}, "hirshfeld_charges_e": {"Ge49": 0.05, "H73": -0.07, "C85": 0.26}, "moments_muB": {"cell": 1.0, "C85": 0.69}, "gap_eV": {"r²SCAN+rVV10": 1.81, "HSE06-D3(BJ)": 2.11}, "dipole_e_Å": -0.06}, {"state": "the path's end", "is": "a minimum", "energy_eV": -1.65, "lengths_Å": {"C85–H73": 1.09, "Ge49–H73": 3.24}, "stiff_vibrations_per_cm": [1364, 1369, 2068, 2071, 3086], "bonded_neighbours_Å": {"Ge49": "Ge57 2.43, Ge55 2.43, Ge45 2.44", "H73": "C85 1.09", "C85": "H73 1.09, F86 1.34, F87 1.34, F88 1.34"}, "hirshfeld_charges_e": {"Ge49": 0.01, "H73": 0.03, "C85": 0.24}, "moments_muB": {"cell": 1.0, "Ge49": 0.52}, "gap_eV": {"r²SCAN+rVV10": 0.77, "HSE06-D3(BJ)": 1.1}, "dipole_e_Å": -0.31}, {"state": "the surface after the step", "is": "a minimum", "stiff_vibrations_per_cm": [2062, 2065], "bonded_neighbours_Å": {"Ge49": "Ge57 2.43, Ge55 2.43, Ge45 2.44"}, "hirshfeld_charges_e": {"Ge49": 0.01}, "moments_muB": {"cell": 1.0, "Ge49": 0.57}, "gap_eV": {"r²SCAN+rVV10": 0.82, "HSE06-D3(BJ)": 1.15}, "band_edges_from_the_vacuum_eV": {"r²SCAN+rVV10": {"highest_filled": -4.86, "lowest_empty": -4.04}, "HSE06-D3(BJ)": {"highest_filled": -5.03, "lowest_empty": -3.87}}, "dipole_e_Å": -0.03}, {"state": "the leaving gas", "is": "a molecule of CHF₃", "lengths_Å": {"C85–H73": 1.09}, "stiff_vibrations_per_cm": [1367, 1367, 3102], "bonded_neighbours_Å": {"H73": "C85 1.09", "C85": "H73 1.09, F87 1.34, F88 1.34, F86 1.34"}, "hirshfeld_charges_e": {"H73": 0.06, "C85": 0.25}, "homo_lumo_gap_eV": {"r²SCAN+rVV10": 9.8, "HSE06-D3(BJ)": 10.61}}]}, "structures": {"about": "Positions in Å of the reacting groups and the atoms that hold them, with the vacuum along +z. The minima and saddles are r²SCAN+rVV10's. The slab is periodic in its plane, so two bonded atoms may be printed a cell apart.", "the path's start": "Ge45 6.00 0.00 13.23; Ge49 6.00 1.41 15.21; Ge55 4.00 2.80 15.22; Ge57 7.99 2.80 15.21; H73 6.00 0.49 16.45; C85 5.91 -1.37 18.41; F86 6.94 -0.85 19.06; F87 4.77 -0.89 18.88; F88 5.93 -2.69 18.47", "the path's end": "Ge45 6.00 0.01 13.25; Ge49 6.00 1.41 15.24; Ge55 4.00 2.81 15.23; Ge57 7.99 2.81 15.23; H73 5.99 -1.01 17.40; C85 5.89 -1.28 18.45; F86 6.88 -0.73 19.17; F87 4.72 -0.85 18.94; F88 5.95 -2.61 18.60"}, "run_times": ["search for the step's paths with the learned potential PET-MAD and D3(BJ) (88 atoms): 1,078 s on 16 vCPUs (AMD EPYC).", "starts for a second search with the learned potential PET-MAD and D3(BJ) (88 atoms): 170 s on 8 vCPUs (AMD EPYC).", "searches for saddles and their ends with a learned potential, and not DFT (88 atoms): 23 s on one shared H100.", "single points on a second search's paths with the learned potential PET-MAD and D3(BJ) (88 atoms): 38 s on 4 vCPUs (Intel Xeon).", "search for the lowest product with the learned potential PET-MAD and D3(BJ) (88 atoms): 75 s on 16 vCPUs (Intel Xeon).", "first guesses at the step's saddles with the learned potential PET-MAD and D3(BJ) (88 atoms): 140 s on 16 vCPUs (Intel Xeon).", "relaxations with a learned potential, and not DFT (83 atoms): 17 s on one shared H100.", "checks of the proposed structures with the learned potential PET-MAD and D3(BJ) (88 atoms): 35 s on 8 vCPUs (AMD EPYC).", "single points of a molecule or a capped cluster in HSE06-D3(BJ), ωB97M-V, r²SCAN+rVV10, in a triple-zeta basis, in PySCF, 4 runs (4 to 14 atoms): 27 to 165 s each on 8 vCPUs (AMD EPYC, Intel Xeon).", "single points of a molecule or a capped cluster in HSE06-D3(BJ), ωB97M-V, r²SCAN+rVV10, in a triple-zeta basis, in PySCF, 2 runs (18 atoms): 289 to 467 s each on 16 vCPUs (AMD EPYC, Intel Xeon)."]}